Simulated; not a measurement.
{"formula": "KTlO", "space_group": "C2/m", "property": "band gap", "method": {"name": "HSE06, without phonons or spin–orbit coupling, but for the values that name the coupling", "program": "dft", "known_error": "In our tests on 150 semiconductors to which it gave 1 to 4 eV, HSE06 missed the measured gap by 0.3 eV on average, and was up to about 1 eV too narrow in ionic ones."}, "notes": ["HSE06's band edges were sought on its k-mesh, at points where the ground state's bands lie at or near their edges, and where its own levels pointed to a narrower gap. So a place that symmetry doesn't fix is usually taken from those bands, and is only rough.", "The change that spin–orbit coupling makes to the gap is from HSE06 made self-consistent with it.", "Coordinates of k are in the reciprocal axes of the conventional cell."], "structure": {"cell": {"a": 12.985, "b": 3.622, "c": 6.254, "beta": 106.86}, "sites": [["K", "4i", 0.1299, 0, 0.3473], ["Tl", "4i", 0.3621, 0, 0.1519], ["O", "4i", 0.2503, 0, 0.7837]], "relaxed_in": "r²SCAN", "starting_structure": "a measured one from the Crystallography Open Database"}, "values": {"band_gap_eV": 1.86, "gap_type": "indirect", "valence_top_at": "near k = (0, 0.35, 0)", "conduction_bottom_at": "near k = (0.77, 0, 0.33)", "least_direct_gap_eV": 2.53, "least_direct_gap_at": "near k = (0, 0.45, 0)", "band_gap_with_spin_orbit_eV": 1.84, "least_direct_gap_with_spin_orbit_eV": 2.52}, "ground_state": {"method": "r²SCAN", "program": "dft", "energy_above_hull_meV_per_atom": 0, "band_gap_eV": 1.5, "band_gap_with_spin_orbit_eV": 1.48, "magnetic_order": "none"}, "run_times": {"this_property": ["HSE06 single point with band energies, 2 runs (6 atoms): 10 s (36 k-points, bands at 3 k-points) and 19 s (135 k-points, bands at 6 k-points) on 16 vCPUs (AMD EPYC).", "HSE06+SOC single point with band energies (6 atoms, 36 k-points, bands at 3 k-points): 52 s on 16 vCPUs (AMD EPYC).", "Together these used 22 vCPU-minutes."]}}